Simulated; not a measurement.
{"formula": "C20H42S2", "space_group": "P-1", "property": "electric field gradients and quadrupole couplings", "method": {"name": "r²SCAN+rVV10", "program": "dft", "known_error": "In our tests on 74 crystals, 83 quadrupole couplings of various elements lay typically 10% from the measured ones, and within 25% four times in five, though small ones can be far off."}, "notes": ["The gradients are for atoms at rest. Vzz is the tensor's principal value of largest size. A coupling is the size of eQVzz/h, for the isotope's tabulated quadrupole moment Q (Stone, IAEA, INDC(NDS)-0833, 2021). A site's number counts its element's sites in the structure's order.", "Our tests had no ²H. Where water or a CH₃, NH₃ or NH₄ group turns, a measured coupling is an average, and can be far smaller.", "The remaining notes are on the crystal's structure and ground state.", "In a crystal of molecules, the gap in r²SCAN+rVV10 was typically 35 to 45% narrower than by G₀W₀ in our tests."], "caution": "Some of these results are doubtful; see the notes after them.", "values": {"sites": {"C1": {"Vzz_1e21_V_per_m2": 0.57, "asymmetry": 0.91}, "C2": {"Vzz_1e21_V_per_m2": -0.28, "asymmetry": 0.14}, "C3": {"Vzz_1e21_V_per_m2": -0.43, "asymmetry": 0.63}, "C4": {"Vzz_1e21_V_per_m2": 2.71, "asymmetry": 0.18}, "C5": {"Vzz_1e21_V_per_m2": -0.28, "asymmetry": 0.14}, "C6": {"Vzz_1e21_V_per_m2": -0.29, "asymmetry": 0.12}, "C7": {"Vzz_1e21_V_per_m2": -0.28, "asymmetry": 0.14}, "C8": {"Vzz_1e21_V_per_m2": -0.29, "asymmetry": 0.11}, "C9": {"Vzz_1e21_V_per_m2": -0.28, "asymmetry": 0.14}, "C10": {"Vzz_1e21_V_per_m2": -0.28, "asymmetry": 0.14}, "H1": {"Vzz_1e21_V_per_m2": 2.66, "asymmetry": 0.03, "isotope": "2H", "quadrupole_coupling_size_MHz": 0.184, "highest_NQR_line_MHz": 0.139}, "H2": {"Vzz_1e21_V_per_m2": 2.72, "asymmetry": 0.03, "isotope": "2H", "quadrupole_coupling_size_MHz": 0.188, "highest_NQR_line_MHz": 0.142}, "H3": {"Vzz_1e21_V_per_m2": 2.72, "asymmetry": 0.03, "isotope": "2H", "quadrupole_coupling_size_MHz": 0.188, "highest_NQR_line_MHz": 0.142}, "H4": {"Vzz_1e21_V_per_m2": 2.7, "asymmetry": 0.03, "isotope": "2H", "quadrupole_coupling_size_MHz": 0.187, "highest_NQR_line_MHz": 0.142}, "H5": {"Vzz_1e21_V_per_m2": 2.72, "asymmetry": 0.02, "isotope": "2H", "quadrupole_coupling_size_MHz": 0.188, "highest_NQR_line_MHz": 0.142}, "H6": {"Vzz_1e21_V_per_m2": 2.7, "asymmetry": 0.02, "isotope": "2H", "quadrupole_coupling_size_MHz": 0.186, "highest_NQR_line_MHz": 0.141}, "H7": {"Vzz_1e21_V_per_m2": 2.12, "asymmetry": 0.16, "isotope": "2H", "quadrupole_coupling_size_MHz": 0.147, "highest_NQR_line_MHz": 0.116}, "H8": {"Vzz_1e21_V_per_m2": 2.72, "asymmetry": 0.02, "isotope": "2H", "quadrupole_coupling_size_MHz": 0.188, "highest_NQR_line_MHz": 0.142}, "H9": {"Vzz_1e21_V_per_m2": 2.72, "asymmetry": 0.03, "isotope": "2H", "quadrupole_coupling_size_MHz": 0.188, "highest_NQR_line_MHz": 0.142}, "H10": {"Vzz_1e21_V_per_m2": 2.74, "asymmetry": 0.02, "isotope": "2H", "quadrupole_coupling_size_MHz": 0.189, "highest_NQR_line_MHz": 0.143}, "H11": {"Vzz_1e21_V_per_m2": 2.72, "asymmetry": 0.03, "isotope": "2H", "quadrupole_coupling_size_MHz": 0.188, "highest_NQR_line_MHz": 0.142}, "H12": {"Vzz_1e21_V_per_m2": 2.66, "asymmetry": 0.03, "isotope": "2H", "quadrupole_coupling_size_MHz": 0.184, "highest_NQR_line_MHz": 0.139}, "H13": {"Vzz_1e21_V_per_m2": 2.72, "asymmetry": 0.03, "isotope": "2H", "quadrupole_coupling_size_MHz": 0.188, "highest_NQR_line_MHz": 0.142}, "H14": {"Vzz_1e21_V_per_m2": 2.72, "asymmetry": 0.03, "isotope": "2H", "quadrupole_coupling_size_MHz": 0.188, "highest_NQR_line_MHz": 0.142}, "H15": {"Vzz_1e21_V_per_m2": 2.72, "asymmetry": 0.04, "isotope": "2H", "quadrupole_coupling_size_MHz": 0.188, "highest_NQR_line_MHz": 0.143}, "H16": {"Vzz_1e21_V_per_m2": 2.72, "asymmetry": 0.02, "isotope": "2H", "quadrupole_coupling_size_MHz": 0.188, "highest_NQR_line_MHz": 0.142}, "H17": {"Vzz_1e21_V_per_m2": 2.73, "asymmetry": 0.02, "isotope": "2H", "quadrupole_coupling_size_MHz": 0.189, "highest_NQR_line_MHz": 0.143}, "H18": {"Vzz_1e21_V_per_m2": 2.73, "asymmetry": 0.02, "isotope": "2H", "quadrupole_coupling_size_MHz": 0.188, "highest_NQR_line_MHz": 0.142}, "H19": {"Vzz_1e21_V_per_m2": 2.72, "asymmetry": 0.02, "isotope": "2H", "quadrupole_coupling_size_MHz": 0.188, "highest_NQR_line_MHz": 0.142}, "H20": {"Vzz_1e21_V_per_m2": 2.72, "asymmetry": 0.03, "isotope": "2H", "quadrupole_coupling_size_MHz": 0.188, "highest_NQR_line_MHz": 0.142}, "H21": {"Vzz_1e21_V_per_m2": 2.72, "asymmetry": 0.02, "isotope": "2H", "quadrupole_coupling_size_MHz": 0.188, "highest_NQR_line_MHz": 0.142}, "S": {"Vzz_1e21_V_per_m2": -24.0, "asymmetry": 0.65, "Vzz_axis": "at 90° to the line to its nearest atom, an H", "isotope": "33S", "quadrupole_coupling_size_MHz": 40.2, "highest_NQR_line_MHz": 21.5}}}, "structure": {"cell": {"a": 3.978, "b": 5.195, "c": 23.574, "alpha": 86.84, "beta": 87, "gamma": 87.79}, "sites": [["C", "2i", 0.0284, 0.4631, 0.1408], ["C", "2i", 0.0458, 0.3716, 0.487], ["C", "2i", 0.08, 0.2811, 0.8338], ["C", "2i", 0.1702, 0.5031, 0.08], ["C", "2i", 0.1954, 0.4002, 0.4263], ["C", "2i", 0.2266, 0.3125, 0.7729], ["C", "2i", 0.2871, 0.1433, 0.4004], ["C", "2i", 0.3225, 0.056, 0.747], ["C", "2i", 0.4364, 0.1719, 0.3396], ["C", "2i", 0.471, 0.0849, 0.6863], ["H", "2i", 0.0197, 0.4108, 0.9479], ["H", "2i", 0.0158, 0.5097, 0.3996], ["H", "2i", 0.0435, 0.4192, 0.7464], ["H", "2i", 0.1373, 0.8432, 0.165], ["H", "2i", 0.1786, 0.7453, 0.5121], ["H", "2i", 0.1852, 0.6646, 0.8582], ["H", "2i", 0.0672, 0.0776, 0.0525], ["H", "2i", 0.0629, 0.0263, 0.4013], ["H", "2i", 0.1001, 0.937, 0.7481], ["H", "2i", 0.2189, 0.363, 0.1668], ["H", "2i", 0.2253, 0.2619, 0.5137], ["H", "2i", 0.2652, 0.1781, 0.8604], ["H", "2i", 0.2563, 0.281, 0.313], ["H", "2i", 0.2904, 0.1937, 0.6597], ["H", "2i", 0.3791, 0.6345, 0.0777], ["H", "2i", 0.4197, 0.5171, 0.4254], ["H", "2i", 0.4482, 0.4323, 0.7716], ["H", "2i", 0.3053, 0.7975, 0.3148], ["H", "2i", 0.3397, 0.7107, 0.6613], ["H", "2i", 0.4669, 0.0338, 0.427], ["H", "2i", 0.5039, 0.9487, 0.7738], ["S", "2i", 0.3504, 0.2128, 0.0487]], "relaxed_in": "r²SCAN+rVV10", "starting_structure": "a measured one from the Crystallography Open Database"}, "ground_state": {"method": "r²SCAN+rVV10", "program": "dft", "energy_above_hull_meV_per_atom": 37, "magnetic_order": "none"}, "notes_on_the_results": {"notes": ["By Löwdin's projections, S's p orbital along the axis of Vzz holds 1.93 electrons, and the two across it 1.21 each on average. These counts move charge from anions to cations, so they compare only between sites with like neighbours, and to about 0.03 electron. In our tests such counts followed large changes of a gradient, but not always those of about 10%.", "Where the asymmetry is near 1, Vzz's sign and axis say little.", "The remaining notes are on the crystal's structure and ground state.", "Its volume ends 10% smaller than in the measured structure from which it began. The calculation leaves out thermal and zero-point expansion."]}, "run_times": {"this_property": ["r²SCAN+rVV10 single point with electric field gradients (64 atoms, 80 k-points): 16 s on 16 vCPUs (AMD EPYC).", "r²SCAN+rVV10 single point (64 atoms, 80 k-points): 26 s on 16 vCPUs (AMD EPYC).", "Together these used 11 vCPU-minutes."]}}